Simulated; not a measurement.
{"formula": "La2AgAuGe2", "space_group": "P-6m2", "property": "plasma frequency and Fermi velocity", "method": {"name": "r²SCAN", "program": "The DFT code and BoltzTraP2 26.3.1", "known_error": "In our tests on 28 metals, its plasma frequencies missed the measured ones by 13% in the median and were mostly too high, most of all in the magnets Fe and FeSn, at 1.7 and 2.6 times the measured."}, "notes": ["BoltzTraP2 interpolated the bands from 264 irreducible k-points. The sums over the Fermi surface are at 300 K, without spin–orbit coupling. The plasma frequency is Drude's, unscreened. All electrons are taken to have one mean free path λ, which isn't calculated. Correlations that make electrons heavier are left out."], "caution": "Some of these results are doubtful; see the notes after them.", "values": {"plasma_frequency_eV": 1.32, "rms_fermi_velocity_1e5_m_per_s": 3.37, "resistivity_times_mean_free_path_1e-16_ohm_m2": 114, "lowest_plasma_frequency_eV": 0.68, "highest_plasma_frequency_eV": 1.55, "resistivity_times_mean_free_path_along_best_axis_1e-16_ohm_m2": 85.8, "resistivity_times_mean_free_path_along_worst_axis_1e-16_ohm_m2": 337}, "structure": {"cell": {"a": 4.513, "c": 8.194}, "sites": [["La", "2g", 0, 0, 0.251], ["Ag", "1c", "1/3", "2/3", 0], ["Au", "1f", "2/3", "1/3", 0.5], ["Ge", "1d", "1/3", "2/3", 0.5], ["Ge", "1e", "2/3", "1/3", 0]], "relaxed_in": "r²SCAN", "starting_structure": "a calculated one from the Open Quantum Materials Database"}, "ground_state": {"method": "r²SCAN", "program": "dft", "energy_above_hull_meV_per_atom": 6, "magnetic_order": "none"}, "notes_on_the_results": {"notes": ["The plasma frequency is 1.55 eV in the ab plane and 0.68 along c, with a root mean square of 1.32. On their own k-mesh, these sums have 0.14 states per eV and atom at the Fermi level.", "The resistivity times λ is 85.8 × 10⁻¹⁶ Ω m² in the ab plane and 337 along c, with a harmonic mean of 114.", "In this method it has few carriers, whose number rests on a slight overlap of the bands, so these figures are only rough."]}, "run_times": {"this_property": ["r²SCAN single point with band energies, 2 runs (6 atoms, 405 k-points): 16 s (bands at 56 k-points) and 22 s (bands at 135 k-points) on 4 vCPUs (AMD EPYC).", "r²SCAN single point with band energies, 3 runs (6 atoms, 405 k-points): from 11 s (bands at 264 k-points) to 13 s (bands at 320 k-points) on 16 vCPUs (AMD EPYC), summing to 36 s.", "BoltzTraP2, band interpolation and Boltzmann transport, 3 runs (6 atoms, 6 bands): from 3 s (56 irreducible k-points) to 3 s (264 irreducible k-points) on 4 vCPUs (AMD EPYC), summing to 9 s.", "Together these used 13 vCPU-minutes."]}}